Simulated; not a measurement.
{"formula": "CsSbSe2", "space_group": "P2_1/c", "property": "relaxed structure and ground state", "method": {"name": "r²SCAN+rVV10", "program": "dft", "spin_orbit_shift_from": {"band gap": "r²SCAN+rVV10+SOC", "formation energy": "r²SCAN+rVV10+SOC"}, "in_general": "The crystal is relaxed with density functional theory in a plane-wave PAW code, using r²SCAN+rVV10, with spin. That is r²SCAN, a meta-GGA functional, with the nonlocal rVV10 term for dispersion forces. DFT starts from a learned potential's guess (PET-MAD or PET-OMat) where that lies near the starting structure, and from the starting structure too where the guess goes far. A few collinear magnetic orders are tried wherever a moment survives, and the relaxation keeps the starting symmetry unless such an order lowers it. All this is at 0 K, for perfectly ordered crystals, without zero-point energy, spin–orbit coupling or a Hubbard U."}, "values": {"volume_Å3_per_atom": 35.17, "density_g_per_cm3": 4.87, "formation_energy_eV_per_atom": -0.848, "cohesive_energy_eV_per_atom": 3.09, "band_gap_eV": 1.54, "least_direct_gap_eV": 1.79, "formation_energy_with_spin_orbit_eV_per_atom": -0.844, "band_gap_with_spin_orbit_eV": 1.51, "magnetic_order": "none"}, "structure": {"cell": {"a": 7.569, "b": 10.193, "c": 7.477, "beta": 102.74}, "sites": [["Cs", "4e", 0.1655, 0.5614, 0.2881], ["Sb", "4e", 0.4096, 0.1692, 0.369], ["Se", "4e", 0.1725, 0.2477, 0.5453], ["Se", "4e", 0.3233, 0.5699, 0.7964]], "relaxed_in": "r²SCAN+rVV10", "starting_structure": "a measured one from the Crystallography Open Database", "before_relaxation": {"space_group": "P2_1/c", "cell": {"a": 15.47, "b": 10.161, "c": 7.422, "beta": 102.07}, "sites": [["Cs", "4e", 0.1638, 0.061, 0.2057], ["Cs", "4e", 0.3268, 0.5705, 0.2808], ["Sb", "4e", 0.0443, 0.6689, 0.1373], ["Sb", "4e", 0.4498, 0.1643, 0.3532], ["Se", "4e", 0.0854, 0.0627, 0.7108], ["Se", "4e", 0.1523, 0.7426, 0.9416], ["Se", "4e", 0.3315, 0.2482, 0.0303], ["Se", "4e", 0.4061, 0.5771, 0.8084]]}}, "measured": ["Measured at an unlisted temperature: a = 15.470 Å, b = 10.161 Å, c = 7.422 Å and β = 77.93° (Doklady Akademii Nauk SSSR 252, 872, 1980; COD 1540205). The relaxed volume is 1.4% smaller. The relaxed crystal is more symmetric than the measured one: its cell's shape differs by strains of up to 2.0%, and its atoms are displaced by up to 0.19 Å. The measured crystal has twice as many atoms in its primitive cell."], "notes_on_the_results": {"notes": ["Relaxed CsSbSe₂: space group P2_1/c, 16 atoms in the primitive cell, 35.17 Å³ per atom, 4.87 g/cm³", "The crystal began in space group P2_1/c with 32 atoms in the primitive cell, and ended within 0.03 Å of this higher symmetry.", "Neighbours: Cs has 9 Se at 3.64 to 4.27 Å and 1 Sb at 3.82 Å. Sb has 4 Se at 2.55 to 3.02 Å [SbSe₄, with angles of 87 to 177°]. Se1 has 2 Sb at 2.58 and 2.81 Å (99° apart) and 4 Cs at 3.64 to 3.73 Å. Se2 has 2 Sb at 2.55 and 3.02 Å (93° apart) and 5 Cs at 3.73 to 4.27 Å.", "DFT ends in this structure both from the starting structure and from a learned potential's guess.", "Formation energy: −0.848 eV per atom, from bcc Cs (space group Im-3m), rhombohedral Sb (space group R-3m) and trigonal Se (space group P3_121).", "Magnetism: no moments survive from a start with parallel spins.", "Band gap (r²SCAN+rVV10): 1.54 eV, indirect, from a point near k = (0.01, 0, 0.37) to the zone-boundary point k = (0.5, 0, 0). The least direct gap is 1.79 eV, at the zone-boundary point k = (0.5, 0, 0). Here k is in the reciprocal axes of the conventional cell.", "Band gap in r²SCAN+rVV10, with spin–orbit coupling: 1.51 eV, against 1.54 eV without it. With it the least direct gap is 1.77 eV.", "In r²SCAN+rVV10 the coupling raises the formation energy by 0.004 eV per atom, to −0.844."]}, "run_times": {"this_calculation": ["The learned potential PET-MAD, first guess at the structure, which DFT may not use (32 atoms): 12 s on 4 vCPUs (AMD EPYC).", "r²SCAN+rVV10 single point, 2 runs (32 atoms, 12 k-points, spin-polarised): 20 to 22 s each on 16 vCPUs.", "r²SCAN+rVV10 single point, 2 runs (16 atoms): 8 s (12 k-points) and 15 s (16 k-points, spin-polarised) on 4 vCPUs (AMD EPYC).", "r²SCAN+rVV10 relaxation, 6 runs: from 9 s (16 atoms, 72 k-points, 2 steps) to 50 s (32 atoms, 12 k-points, 10 steps) on 16 vCPUs, summing to 2.6 min.", "r²SCAN+rVV10 single point with band energies, 2 runs (16 atoms, 16 k-points): 8 s (bands at 28 k-points) and 13 s (bands at 71 k-points) on 16 vCPUs (AMD EPYC).", "r²SCAN+rVV10+SOC single point with band energies (16 atoms, 12 k-points, bands at 15 k-points): 20 s on 16 vCPUs (AMD EPYC).", "Together these used 67 vCPU-minutes."]}}